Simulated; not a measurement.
{"formula": "LaNi3", "space_group": "R-3m", "property": "electric field gradients and quadrupole couplings", "method": {"name": "r²SCAN", "program": "our DFT code", "known_error": "In our tests on 74 crystals, none a known magnet or with a U, 83 quadrupole couplings lay typically 10% from the measured ones, but small ones can be far off, and in four salts with nearly degenerate d orbitals Fe's Mössbauer splittings were mostly 1.6 to 3 times too large."}, "notes": ["The gradients are for atoms at rest. Vzz is the tensor's principal value of largest size. A coupling is the size of eQVzz/h, for the isotope's tabulated quadrupole moment Q (Stone, IAEA, INDC(NDS)-0833, 2021). A site's number counts its element's sites in the structure's order.", "The gradients are those of the magnetic state, whose order, uneven filling of the orbitals or slight distortion can give a site a gradient or an asymmetry that the structure's symmetry forbids. Where it makes a site's atoms differ, the largest is given. An NQR line leaves out the hyperfine field of that order, which would split it.", "The remaining notes are on the crystal's structure and ground state.", "A crystal with this formula and space group has been made, but this one began from another, predicted structure, and needn't have the same arrangement of atoms."], "caution": "Some of these results are doubtful; see the notes after them.", "values": {"sites": {"La": {"Vzz_1e21_V_per_m2": -7.83, "asymmetry": 0.0, "Vzz_axis": "along c (towards a neighbouring Ni)", "isotope": "139La", "quadrupole_coupling_size_MHz": 39.0, "highest_NQR_line_MHz": 8.35}, "Ni1": {"Vzz_1e21_V_per_m2": 0.96, "asymmetry": 0.0, "isotope": "61Ni", "quadrupole_coupling_size_MHz": 3.77, "highest_NQR_line_MHz": 1.88}, "Ni2": {"Vzz_1e21_V_per_m2": 5.4, "asymmetry": 0.0, "isotope": "61Ni", "quadrupole_coupling_size_MHz": 21.2, "highest_NQR_line_MHz": 10.6}}}, "structure": {"cell": {"a": 4.102, "c": 14.097}, "sites": [["La", "3a", 0, 0, 0], ["Ni", "3b", 0, 0, 0.5], ["Ni", "6c", 0, 0, 0.1877]], "relaxed_in": "r²SCAN", "starting_structure": "a calculated one from the Alexandria database"}, "ground_state": {"method": "r²SCAN", "program": "our DFT code", "energy_above_hull_meV_per_atom": 23, "magnetic_order": "ferromagnetic", "kind_of_order_is_decided_in_this_method": false}, "notes_on_the_results": {"notes": ["The gradient at Ni1 and Ni2 is less sure than the known error says. In our repeats of gradients over 0.3 × 10²¹ V/m² that passed our other checks, our DFT code's and VASP's sizes differed by over a quarter at 17 of 48 sites of Ni and 12 of 44 of Ir, against 4% of all others.", "At Ni1 and Ni2, a coarser mesh of k-points may change the gradient by up to a quarter, or by 0.04 × 10²¹ V/m² where it is small.", "The remaining notes are on the crystal's structure and ground state.", "Another structure of this formula, a measured one (COD 1539220) in space group R-3m too but with its atoms arranged differently, lies 16 meV per atom below the crystal.", "The magnetic order is undecided, since the lowest states are too close to rank with confidence. DFT often gives a metal weak moments that the real one lacks, so this one's may not be real."]}, "run_times": {"this_property": ["Our DFT code, r²SCAN single point with electric field gradients, 2 runs (4 atoms, spin-polarised): 85 s (5,600 k-points) and 4.0 min (15,680 k-points) on 16 vCPUs (Intel Xeon)."]}}